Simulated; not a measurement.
{"title": "Zn (adatom) + In (top layer) → Zn (top layer) + In (adatom), on InP(110), with its path", "sort": "an adatom's exchange into the top layer", "process": "epitaxy on InP from the vapour, or its doping, pretreatment or contamination", "equation": "Zn (adatom) + In (top layer) → Zn (top layer) + In (adatom)", "surface": "InP(110): unreconstructed, and the face of cleavage rather than the usual one of growth. It is clean. Before the step it holds one adatom, in the lowest place that was found outside the top layer. The displaced atom ends wherever the lowest path that was found leaves it, which needn't be its own lowest place.", "series": [{"series": "an adatom's exchange into the top layer, as the dopant changes (its sublattice: cation sites; crystal: InP; face: (110); cover: none)", "what_changes": "the dopant", "here": "Zn"}, {"series": "an adatom's exchange into the top layer, as the crystal changes (dopant: Zn; its sublattice: cation sites; face: (110); cover: none)", "what_changes": "the crystal", "here": "InP"}], "method": {"slab": "The slab has 5 atomic layers, and was built at the bulk's r²SCAN+rVV10 lattice constants. Its lowest layer is held, as is the underside's ending of H. The top's reconstruction and cover were chosen, and weren't tested against others. For this record DFT relaxed all but the 24 held atoms of the slab's 73 (In₃₀ZnP₃₀H₁₂), in a periodic cell of 12.49 by 11.77 Å at 90° (1.47 nm²) that is 22.5 Å high.", "dft": "Plane-wave PAW DFT in our DFT code, with a cutoff of 510 eV (around which the plane waves fade out), a 2×2 mesh of k-points shifted from Γ by 0.5 and 0.5 of a step, Gaussian smearing of 0.02 eV and a dipole correction. Structures were converged on r²SCAN+rVV10's own forces, to 0.03 eV/Å unless a doubt says otherwise, by our optimiser, in which a learned potential only chooses the next point. Each energy is then a single point with a search for lower electronic states, magnetic ones included. The values in HSE06-D3(BJ), rev-vdW-DF2, RPBE and ωB97M-V are such single points on r²SCAN+rVV10's structures, and not those methods' own minima or saddles. RPBE has no dispersion term, so can put a state that dispersion binds, as it does a large adsorbed molecule, far too high.", "search": "Paths were searched with the potential PET-MAD (PET-MAD-S 1.6, learned from r²SCAN without spin), with D3(BJ) added. It relaxed 32 chains of images to 2 given ends, and found 32 paths, repeats included. 3 of the lowest paths were then tried in DFT. The record gives one that runs downhill from the gas if there is one, and otherwise the lowest, preferring those without side reactions. Each saddle has a negative curvature in DFT, and was followed down on both sides. A lower path, or another reaction altogether, may exist.", "zero_point_terms": "They are harmonic, from the vibrations of 6 atoms at and around the reacting bonds, with all the others held. Each is for r²SCAN+rVV10's own states, and needn't suit a method whose value is between others.", "warnings": "The optimiser's points go through the program's interface for dynamics, which can warn of a trajectory's energy whenever the search jumps to an unrelated structure. A real change of electronic state at a given structure shows against its single point, and is then listed as a doubt."}, "known_errors": ["This sort of step hasn't been checked against measurements. Where 17 of our saddles' energies from the gas were set against experiments, mostly for small molecules on silicon and metals, r²SCAN+rVV10 was off by 0.38 eV on average (70% of their mean size), and too low in 16. On the same structures the error was 0.30 eV (55%) in rev-vdW-DF2, 0.28 eV (51%) in RPBE.", "In 94 random steps of this kind, a second search with two to four times the tries found a path more than 0.1 eV lower, or one with no barrier, in 6, where barriers averaged 1.0 eV. Six slower ones hadn't ended, and neither search can find a mechanism that wasn't among its routes.", "On our structures, mostly of non-metals, VASP's single points repeated 133 of r²SCAN+rVV10's barriers to 0.008 eV on average (1% of their mean size), and 159 reaction energies to 0.012 eV (1%). A finer k-mesh moved such values by under 0.01 eV on average (under 1%), and by 0.17 eV at most.", "Energies are electronic ones, extrapolated to no smearing, with no zero-point, thermal or entropy terms and no spin–orbit coupling. They hold for this slab and coverage, and the slab's size wasn't varied for this case."], "reacting_bonds": {"site_and_mechanism": "the Zn adatom takes a top In atom's place, and pushes it out onto the surface"}, "outcome": "One saddle was found on the path.", "values": [{"quantity": "barrier", "definition": "The energy of the saddle less that of the surface before the step.", "eV": {"r²SCAN+rVV10": 1.09, "HSE06-D3(BJ)": 1.17, "rev-vdW-DF2": 1.05, "RPBE": 1.09, "ωB97M-V": 1.29}, "agreement": "The slab's 4 methods with dispersion span 0.24 eV, or 22% of r²SCAN+rVV10's value.", "zero_point_term_to_add_eV": {"r²SCAN+rVV10": -0.02}}, {"quantity": "reverse barrier", "definition": "The energy of the saddle less that of the path's end.", "eV": {"r²SCAN+rVV10": 1.48, "HSE06-D3(BJ)": 1.52, "rev-vdW-DF2": 1.47, "RPBE": 1.48, "ωB97M-V": 1.6}, "agreement": "The slab's 4 methods with dispersion span 0.13 eV, or 9% of r²SCAN+rVV10's value.", "zero_point_term_to_add_eV": {"r²SCAN+rVV10": -0.01}}, {"quantity": "reaction energy", "definition": "The energy of the path's end less that of the surface before the step. It's negative where the step releases energy. The product is the minimum in which this path ends, and may not be the lowest.", "eV": {"r²SCAN+rVV10": -0.39, "HSE06-D3(BJ)": -0.34, "rev-vdW-DF2": -0.42, "RPBE": -0.4, "ωB97M-V": -0.31}, "agreement": "The slab's 4 methods with dispersion agree on the sign, and span 0.11 eV, or 28% of r²SCAN+rVV10's value. RPBE, without dispersion, has the same sign as r²SCAN+rVV10.", "zero_point_term_to_add_eV": {"r²SCAN+rVV10": -0.01}}, {"quantity": "reaction energy to the lowest product found", "definition": "The same equation's energy, to the lowest product of this equation alone that DFT met in its search for paths, relaxed again. This case's series take this value. In it In8 is bonded to P5, P4 and In2; Zn73 is bonded to P20, P5 and P4.", "eV": {"r²SCAN+rVV10": -0.73, "HSE06-D3(BJ)": -0.66, "rev-vdW-DF2": -0.65, "RPBE": -0.64, "ωB97M-V": -0.56}, "agreement": "The slab's 4 methods with dispersion agree on the sign, and span 0.17 eV, or 23% of r²SCAN+rVV10's value. RPBE, without dispersion, has the same sign as r²SCAN+rVV10."}], "rate_constants": {"about": "log₁₀ of rates in s⁻¹ over one saddle at one site, by harmonic transition-state theory. Each takes its method's energies, and r²SCAN+rVV10's quantum vibrations of the atoms that the zero-point terms cover, with those under 50 cm⁻¹ raised to that. The spread is that of the methods with dispersion. It isn't the whole error, since tunnelling, other paths, anharmonic motion and the other atoms' entropy are left out. None is given where a barrier is too low for the theory, or from a molecule that the method binds by under 3kT. They haven't been checked against measurements, and aren't rates of growth or etching.", "tables": [{"of": "From the surface before the step over the saddle.", "rates": [{"celsius": 400, "log10_per_second": {"r²SCAN+rVV10": 4.7, "HSE06-D3(BJ)": 4.0, "rev-vdW-DF2": 4.9, "RPBE": 4.6, "ωB97M-V": 3.1}, "spread_in_decades": 1.8}, {"celsius": 550, "log10_per_second": {"r²SCAN+rVV10": 6.1, "HSE06-D3(BJ)": 5.6, "rev-vdW-DF2": 6.4, "RPBE": 6.1, "ωB97M-V": 4.9}, "spread_in_decades": 1.5}, {"celsius": 700, "log10_per_second": {"r²SCAN+rVV10": 7.2, "HSE06-D3(BJ)": 6.7, "rev-vdW-DF2": 7.4, "RPBE": 7.2, "ωB97M-V": 6.1}, "spread_in_decades": 1.3}]}, {"of": "Backwards from the path's end over the saddle.", "rates": [{"celsius": 400, "log10_per_second": {"r²SCAN+rVV10": 1.4, "HSE06-D3(BJ)": 1.1, "rev-vdW-DF2": 1.4, "RPBE": 1.3, "ωB97M-V": 0.4}, "spread_in_decades": 1.0}, {"celsius": 550, "log10_per_second": {"r²SCAN+rVV10": 3.4, "HSE06-D3(BJ)": 3.1, "rev-vdW-DF2": 3.4, "RPBE": 3.3, "ωB97M-V": 2.6}, "spread_in_decades": 0.8}, {"celsius": 700, "log10_per_second": {"r²SCAN+rVV10": 4.8, "HSE06-D3(BJ)": 4.6, "rev-vdW-DF2": 4.8, "RPBE": 4.7, "ωB97M-V": 4.1}, "spread_in_decades": 0.7}]}]}, "states": {"about": "All of these are r²SCAN+rVV10's, unless a key names another method. An atom's number is its place in the cell, and a bonded neighbour is any atom within about 1.3 times the sum of the covalent radii, which at a saddle can be a mere contact. Energies count from the surface before the step, with any arriving gas far away. An imaginary wavenumber is from DFT's curvature along a direction that the optimiser's model gave, so its size is a lower limit. A slab's gap and edges are those of the whole thin slab at its k-points, surface states and underside included, so they aren't the material's own. Those points omit Γ, so they can overstate even the slab's gap, and serve only to compare states. The dipole is the whole cell's, and is positive where its positive end is on top.", "in_order": [{"state": "the surface before the step", "is": "a minimum", "energy_eV": 0.0, "bonded_neighbours_Å": {"Zn73": "P11 2.43, In8 2.62", "In8": "P5 2.57, P4 2.57, P20 2.61, Zn73 2.62"}, "bader_charges_e": {"Zn73": 0.25, "In8": 0.76}, "gap_eV": {"r²SCAN+rVV10": 1.77, "HSE06-D3(BJ)": 2.12}, "band_edges_from_the_vacuum_eV": {"r²SCAN+rVV10": {"highest_filled": -5.3, "lowest_empty": -3.53}, "HSE06-D3(BJ)": {"highest_filled": -5.42, "lowest_empty": -3.3}}, "dipole_e_Å": 0.1}, {"state": "the path's start", "is": "a minimum", "energy_eV": 0.0}, {"state": "the saddle", "is": "a saddle", "energy_eV": 1.09, "imaginary_wavenumber_per_cm": 65, "bonded_neighbours_Å": {"Zn73": "P11 2.49, P20 2.56, P5 2.76, In8 2.50", "In8": "Zn73 2.50, P4 2.51, P5 2.85, P20 3.07"}, "bader_charges_e": {"Zn73": 0.54, "In8": 0.53}, "gap_eV": {"r²SCAN+rVV10": 1.31, "HSE06-D3(BJ)": 1.65}, "dipole_e_Å": 0.03, "other_bonds_since_the_reactants": "P5–Zn73 and P20–Zn73 formed"}, {"state": "the path's end", "is": "a minimum", "energy_eV": -0.39, "bonded_neighbours_Å": {"Zn73": "P5 2.34, P4 2.34, P20 2.39", "In8": "P10 2.98, P11 2.99, P20 3.15"}, "bader_charges_e": {"Zn73": 0.56, "In8": 0.59}, "gap_eV": {"r²SCAN+rVV10": 1.78, "HSE06-D3(BJ)": 2.2}, "dipole_e_Å": 0.15, "other_bonds_since_the_reactants": "P4–Zn73, P5–Zn73, In8–P10, In8–P11 and P20–Zn73 formed, and P4–In8, P5–In8, In8–P20 and P11–Zn73 parted"}]}, "structures": {"about": "Positions in Å of the reacting groups and the atoms that hold them, with the vacuum along +z. The slab is periodic in its plane, so two bonded atoms may be printed a cell apart. The minima and saddles are r²SCAN+rVV10's.", "the path's start": "P4 2.16 4.26 16.04; P5 6.24 4.16 16.00; In8 4.24 5.76 15.78; P10 2.07 9.98 15.96; P11 6.14 10.06 15.83; P20 4.15 7.20 13.61; Zn73 5.01 8.09 16.69", "the saddle": "P4 1.88 4.02 16.09; P5 6.10 4.66 15.96; In8 3.56 5.86 16.39; P10 2.02 9.93 15.97; P11 6.18 9.74 15.76; P20 4.17 7.20 13.70; Zn73 5.49 7.36 15.88", "the path's end": "P4 2.20 4.25 15.95; P5 6.12 4.25 15.95; In8 4.15 8.04 16.79; P10 2.15 10.04 15.88; P11 6.18 10.04 15.88; P20 4.16 7.18 13.76; Zn73 4.16 5.35 15.29"}, "run_times": ["relaxations with the learned potential PET-MAD and D3(BJ), 6 runs (73 atoms): 26 to 78 s each on 8 vCPUs (AMD EPYC, Intel Xeon).", "r²SCAN+rVV10 relaxation in our DFT code, with the learned potential PET-MAD choosing the steps, 6 runs (73 atoms): 55 to 100 s each on 16 vCPUs (AMD EPYC, Intel Xeon).", "r²SCAN+rVV10 single point in our DFT code, with a search for lower electronic states, 14 runs (73 atoms): 73 to 179 s each on 16 vCPUs (AMD EPYC, Intel Xeon).", "search for the step's paths with the learned potential PET-MAD and D3(BJ), 2 runs (73 atoms): 1,087 to 3,672 s each on 16 vCPUs (AMD EPYC, Intel Xeon).", "r²SCAN+rVV10 search for saddles and their ends in our DFT code, with the learned potential PET-MAD choosing the steps, 2 runs (73 atoms): 964 to 4,772 s each on 16 vCPUs (AMD EPYC).", "rev-vdW-DF2 single point in our DFT code, with a search for lower electronic states, 3 runs (73 atoms): 83 to 360 s each on 16 vCPUs (AMD EPYC, Intel Xeon).", "RPBE single point in our DFT code, with a search for lower electronic states, 3 runs (73 atoms): 41 to 84 s each on 16 vCPUs (AMD EPYC, Intel Xeon).", "HSE06-D3(BJ) single point in our DFT code, with a search for lower electronic states (73 atoms): 20 s on one H200.", "ωB97M-V single point in our DFT code, with a search for lower electronic states (73 atoms): 48 s on one H200.", "rev-vdW-DF2 single points on 2 structures in our DFT code, with a search for lower electronic states (73 atoms): 266 s on 16 vCPUs (Intel Xeon).", "RPBE single points on 2 structures in our DFT code, with a search for lower electronic states (73 atoms): 121 s on 16 vCPUs (AMD EPYC).", "HSE06-D3(BJ) single points on 2 structures in our DFT code, with a search for lower electronic states (73 atoms): 37 s on one H200.", "ωB97M-V single points on 2 structures in our DFT code, with a search for lower electronic states (73 atoms): 96 s on one H200.", "r²SCAN+rVV10 force constants by finite differences in our DFT code, 8 runs (73 atoms): 405 to 1,104 s each on 16 vCPUs (AMD EPYC, Intel Xeon).", "HSE06-D3(BJ) single point in our DFT code, with a search for lower electronic states, 2 runs (73 atoms): 20 to 24 s each on one H100.", "ωB97M-V single point in our DFT code, with a search for lower electronic states, 2 runs (73 atoms): 51 to 60 s each on one H100.", "rev-vdW-DF2 single points on 4 structures in our DFT code, with a search for lower electronic states (73 atoms): 279 s on 16 vCPUs (Intel Xeon).", "RPBE single points on 4 structures in our DFT code, with a search for lower electronic states (73 atoms): 236 s on 16 vCPUs (AMD EPYC).", "HSE06-D3(BJ) single points on 4 structures in our DFT code, with a search for lower electronic states (73 atoms): 85 s on one H100.", "ωB97M-V single points on 4 structures in our DFT code, with a search for lower electronic states (73 atoms): 217 s on one H100."]}